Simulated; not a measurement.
{"series": "The ions of WF4X, in the gas", "what_changes": "the ligand X", "about": "These values are gathered from the members' own records, and the series may have further members that aren't given here. A pair of members is compared in the methods that have both. The methods disagree on it if two put it in opposite orders, each by more than any stated margin, and it's otherwise too close to tell if one is within that margin. Signs are counted likewise. A percentage is null where the mean size is within the margin. Agreement between methods doesn't show that they're right.", "quantities": [{"quantity": "the vertical ionisation energy, in eV", "methods_and_checks": ["Single points in PySCF, in a triple-zeta basis with diffuse functions (quadruple zeta for CCSD(T)), on ωB97X-D3(BJ) structures, with a shared spin–orbit shift and, unless the value is vertical, zero-point energy. A member may never have been made. The check that follows covers only the members that are marked as within it. On 24 measured vertical ionisation energies of transition metals' compounds (d⁰ and d¹⁰ halides and oxides, metallocenes and two carbonyls), ωB97M-V is off by a mean of 0.22 eV (2.3%), which passes the limit of 5% that was set beforehand, as do its trends."], "members": [{"member": "WHF4 (X = H)", "ωB97M-V": 9.69, "PBE0-D3(BJ)": 9.56, "r²SCAN-D4": 9.25, "B2GP-PLYP-D3(BJ)": 9.46, "CCSD(T)": 9.52}, {"member": "WF5 (X = F)", "ωB97M-V": 9.73, "PBE0-D3(BJ)": 9.57, "r²SCAN-D4": 9.14, "B2GP-PLYP-D3(BJ)": 9.43, "CCSD(T)": 9.54}, {"member": "WF4Cl (X = Cl)", "ωB97M-V": 9.47, "PBE0-D3(BJ)": 9.27, "r²SCAN-D4": 8.9, "B2GP-PLYP-D3(BJ)": 9.13, "CCSD(T)": 9.26}, {"member": "WF4(NH2) (X = NH2, amido)", "ωB97M-V": 9.06, "PBE0-D3(BJ)": 8.92, "r²SCAN-D4": 8.57, "B2GP-PLYP-D3(BJ)": 8.8, "CCSD(T)": 8.91}, {"member": "WF4(OH) (X = OH, hydroxo)", "ωB97M-V": 9.39, "PBE0-D3(BJ)": 9.23, "r²SCAN-D4": 8.85, "B2GP-PLYP-D3(BJ)": 9.1, "CCSD(T)": 9.22}], "agreement": {"margin": 0.05, "all methods": {"on_each_member's_sign": {"agree": 5, "disagree": 0}, "on_each_pair's_order": {"agree": 8, "disagree": 0, "too_close_to_tell": 2}}, "PBE0-D3(BJ) against ωB97M-V": {"on_each_member's_sign": {"agree": 5, "disagree": 0}, "on_each_pair's_order": {"agree": 8, "disagree": 0, "too_close_to_tell": 2}, "mean_difference": -0.158, "mean_absolute_difference_as_percent_of_the_mean_size": 1.7, "mean_absolute_difference_in_changes_between_members_as_percent_of_their_mean_size": 9.8}, "r²SCAN-D4 against ωB97M-V": {"on_each_member's_sign": {"agree": 5, "disagree": 0}, "on_each_pair's_order": {"agree": 8, "disagree": 0, "too_close_to_tell": 2}, "mean_difference": -0.526, "mean_absolute_difference_as_percent_of_the_mean_size": 5.6, "mean_absolute_difference_in_changes_between_members_as_percent_of_their_mean_size": 23.2}, "B2GP-PLYP-D3(BJ) against ωB97M-V": {"on_each_member's_sign": {"agree": 5, "disagree": 0}, "on_each_pair's_order": {"agree": 8, "disagree": 0, "too_close_to_tell": 2}, "mean_difference": -0.284, "mean_absolute_difference_as_percent_of_the_mean_size": 3.0, "mean_absolute_difference_in_changes_between_members_as_percent_of_their_mean_size": 15.9}, "CCSD(T) against ωB97M-V": {"on_each_member's_sign": {"agree": 5, "disagree": 0}, "on_each_pair's_order": {"agree": 8, "disagree": 0, "too_close_to_tell": 2}, "mean_difference": -0.178, "mean_absolute_difference_as_percent_of_the_mean_size": 1.9, "mean_absolute_difference_in_changes_between_members_as_percent_of_their_mean_size": 8.5}}}, {"quantity": "the adiabatic ionisation energy, in eV", "methods_and_checks": ["Single points in PySCF, in a triple-zeta basis with diffuse functions (quadruple zeta for CCSD(T)), on ωB97X-D3(BJ) structures, with a shared spin–orbit shift and, unless the value is vertical, zero-point energy. A member may never have been made. Each ion has the lowest form that any start reached. Other isomers weren't searched for, and may lie lower. The check that follows covers only the members that are marked as within it. On 23 measured adiabatic ionisation energies of transition metals' compounds (small oxides, carbonyls, Cp compounds and three monofluorides), ωB97M-V is off by a mean of 0.22 eV (2.9%), which passes the limit of 5% that was set beforehand, as do its trends."], "members": [{"member": "WHF4 (X = H)", "ωB97M-V": 9.05, "PBE0-D3(BJ)": 8.88, "r²SCAN-D4": 8.67, "B2GP-PLYP-D3(BJ)": 8.9, "CCSD(T)": 8.98}, {"member": "WF5 (X = F)", "ωB97M-V": 9.18, "PBE0-D3(BJ)": 9.01, "r²SCAN-D4": 8.7, "B2GP-PLYP-D3(BJ)": 8.99, "CCSD(T)": 9.11}, {"member": "WF4Cl (X = Cl)", "ωB97M-V": 9.0, "PBE0-D3(BJ)": 8.81, "r²SCAN-D4": 8.52, "B2GP-PLYP-D3(BJ)": 8.77, "CCSD(T)": 8.9}, {"member": "WF4(NH2) (X = NH2, amido)", "ωB97M-V": 8.6, "PBE0-D3(BJ)": 8.45, "r²SCAN-D4": 8.19, "B2GP-PLYP-D3(BJ)": 8.43, "CCSD(T)": 8.55}, {"member": "WF4(OH) (X = OH, hydroxo)", "ωB97M-V": 8.6, "PBE0-D3(BJ)": 8.45, "r²SCAN-D4": 8.21, "B2GP-PLYP-D3(BJ)": 8.44, "CCSD(T)": 8.59}], "agreement": {"margin": 0.05, "all methods": {"on_each_member's_sign": {"agree": 5, "disagree": 0}, "on_each_pair's_order": {"agree": 7, "disagree": 0, "too_close_to_tell": 3}}, "PBE0-D3(BJ) against ωB97M-V": {"on_each_member's_sign": {"agree": 5, "disagree": 0}, "on_each_pair's_order": {"agree": 8, "disagree": 0, "too_close_to_tell": 2}, "mean_difference": -0.166, "mean_absolute_difference_as_percent_of_the_mean_size": 1.9, "mean_absolute_difference_in_changes_between_members_as_percent_of_their_mean_size": 6.2}, "r²SCAN-D4 against ωB97M-V": {"on_each_member's_sign": {"agree": 5, "disagree": 0}, "on_each_pair's_order": {"agree": 7, "disagree": 0, "too_close_to_tell": 3}, "mean_difference": -0.428, "mean_absolute_difference_as_percent_of_the_mean_size": 4.8, "mean_absolute_difference_in_changes_between_members_as_percent_of_their_mean_size": 18.0}, "B2GP-PLYP-D3(BJ) against ωB97M-V": {"on_each_member's_sign": {"agree": 5, "disagree": 0}, "on_each_pair's_order": {"agree": 8, "disagree": 0, "too_close_to_tell": 2}, "mean_difference": -0.18, "mean_absolute_difference_as_percent_of_the_mean_size": 2.0, "mean_absolute_difference_in_changes_between_members_as_percent_of_their_mean_size": 11.8}, "CCSD(T) against ωB97M-V": {"on_each_member's_sign": {"agree": 5, "disagree": 0}, "on_each_pair's_order": {"agree": 8, "disagree": 0, "too_close_to_tell": 2}, "mean_difference": -0.06, "mean_absolute_difference_as_percent_of_the_mean_size": 0.7, "mean_absolute_difference_in_changes_between_members_as_percent_of_their_mean_size": 12.4}}}, {"quantity": "the adiabatic electron affinity, in eV", "methods_and_checks": ["Single points in PySCF, in a triple-zeta basis with diffuse functions (quadruple zeta for CCSD(T)), on ωB97X-D3(BJ) structures, with a shared spin–orbit shift and, unless the value is vertical, zero-point energy. A member may never have been made. Each ion has the lowest form that any start reached. Other isomers weren't searched for, and may lie lower. The check that follows covers only the members that are marked as within it. On 36 measured adiabatic electron affinities of transition metals' compounds (mostly oxides and carbonyls, with only two halides), ωB97M-V is off by a mean of 0.20 eV (9.8%), which passes the limit of 12% that was set beforehand, as do its trends."], "members": [{"member": "WHF4 (X = H)", "ωB97M-V": 2.37, "PBE0-D3(BJ)": 2.24, "r²SCAN-D4": 2.09, "B2GP-PLYP-D3(BJ)": 2.29, "CCSD(T)": 2.4}, {"member": "WF5 (X = F)", "ωB97M-V": 2.35, "PBE0-D3(BJ)": 2.24, "r²SCAN-D4": 2.13, "B2GP-PLYP-D3(BJ)": 2.27, "CCSD(T)": 2.39}, {"member": "WF4Cl (X = Cl)", "ωB97M-V": 2.68, "PBE0-D3(BJ)": 2.49, "r²SCAN-D4": 2.26, "B2GP-PLYP-D3(BJ)": 2.53, "CCSD(T)": 2.66}, {"member": "WF4(NH2) (X = NH2, amido)", "ωB97M-V": 1.57, "PBE0-D3(BJ)": 1.39, "r²SCAN-D4": 1.18, "B2GP-PLYP-D3(BJ)": 1.45, "CCSD(T)": 1.57}, {"member": "WF4(OH) (X = OH, hydroxo)", "note": "The methods disagree on the spin of WF4(OH)⁻: the singlet is lower in r²SCAN-D4, by up to 0.03 eV. The relaxed WF4(OH)⁻ is taken as the triplet in every method.", "ωB97M-V": 1.94, "PBE0-D3(BJ)": 1.77, "r²SCAN-D4": 1.55, "B2GP-PLYP-D3(BJ)": 1.83, "CCSD(T)": 1.95}], "agreement": {"margin": 0.05, "all methods": {"on_each_member's_sign": {"agree": 5, "disagree": 0}, "on_each_pair's_order": {"agree": 9, "disagree": 0, "too_close_to_tell": 1}}, "PBE0-D3(BJ) against ωB97M-V": {"on_each_member's_sign": {"agree": 5, "disagree": 0}, "on_each_pair's_order": {"agree": 9, "disagree": 0, "too_close_to_tell": 1}, "mean_difference": -0.156, "mean_absolute_difference_as_percent_of_the_mean_size": 7.1, "mean_absolute_difference_in_changes_between_members_as_percent_of_their_mean_size": 7.9}, "r²SCAN-D4 against ωB97M-V": {"on_each_member's_sign": {"agree": 5, "disagree": 0}, "on_each_pair's_order": {"agree": 9, "disagree": 0, "too_close_to_tell": 1}, "mean_difference": -0.34, "mean_absolute_difference_as_percent_of_the_mean_size": 15.6, "mean_absolute_difference_in_changes_between_members_as_percent_of_their_mean_size": 19.2}, "B2GP-PLYP-D3(BJ) against ωB97M-V": {"on_each_member's_sign": {"agree": 5, "disagree": 0}, "on_each_pair's_order": {"agree": 9, "disagree": 0, "too_close_to_tell": 1}, "mean_difference": -0.108, "mean_absolute_difference_as_percent_of_the_mean_size": 4.9, "mean_absolute_difference_in_changes_between_members_as_percent_of_their_mean_size": 6.8}, "CCSD(T) against ωB97M-V": {"on_each_member's_sign": {"agree": 5, "disagree": 0}, "on_each_pair's_order": {"agree": 9, "disagree": 0, "too_close_to_tell": 1}, "mean_difference": 0.012, "mean_absolute_difference_as_percent_of_the_mean_size": 0.9, "mean_absolute_difference_in_changes_between_members_as_percent_of_their_mean_size": 5.7}}}, {"quantity": "the peak of the total cross section for ionisation by electrons, in Å²", "methods_and_checks": ["The binary-encounter-Bethe (BEB) model, on PySCF's Hartree–Fock orbitals with its threshold moved to DFT's ionisation energy, or on G₀W₀'s levels from ωB97X-D3(BJ). Both have core potentials beyond Ne. On 1 measured peak cross section of a transition metal's compound, BEB on Hartree–Fock's levels is off by 0.30 Å² (2.0%), but that is too few to judge."], "members": [{"member": "WHF4 (X = H)", "BEB on Hartree–Fock's levels": 7.69, "BEB on G₀W₀'s levels": 9.4}, {"member": "WF5 (X = F)", "BEB on Hartree–Fock's levels": 8.0, "BEB on G₀W₀'s levels": 9.99}, {"member": "WF4Cl (X = Cl)", "BEB on Hartree–Fock's levels": 9.73, "BEB on G₀W₀'s levels": 11.9}, {"member": "WF4(NH2) (X = NH2, amido)", "BEB on Hartree–Fock's levels": 9.52, "BEB on G₀W₀'s levels": 11.7}, {"member": "WF4(OH) (X = OH, hydroxo)", "BEB on Hartree–Fock's levels": 8.76, "BEB on G₀W₀'s levels": 10.9}], "agreement": {"BEB on G₀W₀'s levels against BEB on Hartree–Fock's levels": {"on_each_member's_sign": {"agree": 5, "disagree": 0}, "on_each_pair's_order": {"agree": 10, "disagree": 0}, "mean_difference": 2.04, "mean_absolute_difference_as_percent_of_the_mean_size": 23.3, "mean_absolute_difference_in_changes_between_members_as_percent_of_their_mean_size": 20.0}}}, {"quantity": "the mean static electronic polarisability, in Å³", "methods_and_checks": ["ωB97M-V without its VV10 term, in PySCF, with all electrons in x2c-TZVPPall and diffuse functions. The polarisability is the electronic part alone, from the dipole in small static fields. The check that follows covers only the members that are marked as within it. On 16 measured polarisabilities (of hydrides, halides, three metallocenes and OsO4), ωB97M-V is off by a mean of 0.31 Å³ (3.6%), which passes the limit of 6% that was set beforehand, as do its trends."], "members": [{"member": "WHF4 (X = H)", "ωB97M-V": 6.3}, {"member": "WF5 (X = F)", "ωB97M-V": 6.2}, {"member": "WF4Cl (X = Cl)", "ωB97M-V": 8.29}, {"member": "WF4(NH2) (X = NH2, amido)", "ωB97M-V": 7.56}, {"member": "WF4(OH) (X = OH, hydroxo)", "ωB97M-V": 6.86}]}]}